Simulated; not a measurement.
{"formula": "C14H13NOS", "space_group": "P2_1", "property": "electric field gradients and quadrupole couplings", "method": {"name": "r²SCAN+rVV10", "program": "dft", "known_error": "In our tests on 74 crystals, 83 quadrupole couplings of various elements lay typically 10% from the measured ones, and within 25% four times in five, though small ones can be far off."}, "notes": ["The gradients are for atoms at rest. Vzz is the tensor's principal value of largest size. A coupling is the size of eQVzz/h, for the isotope's tabulated quadrupole moment Q (Stone, IAEA, INDC(NDS)-0833, 2021). A site's number counts its element's sites in the structure's order.", "Our tests had no ²H, and no ¹⁴N in a molecule. Where water or a CH₃, NH₃ or NH₄ group turns, a measured coupling is an average, and can be far smaller.", "The remaining notes are on the crystal's structure and ground state.", "In a crystal of molecules, the gap in r²SCAN+rVV10 was typically 35 to 45% narrower than by G₀W₀ in our tests."], "caution": "Some of these results are doubtful; see the notes after them.", "structure": {"cell": {"a": 9.81, "b": 5.85, "c": 9.761, "beta": 103.84}, "sites": [["C", "2a", 0.0505, 0.0113, 0.1845], ["C", "2a", 0.0591, 0.5359, 0.7343], ["C", "2a", 0.0959, 0.1373, 0.0836], ["C", "2a", 0.1013, 0.6483, 0.3118], ["C", "2a", 0.2048, 0.0062, 0.0487], ["C", "2a", 0.2254, 0.6118, 0.4351], ["C", "2a", 0.2212, 0.81, 0.1272], ["C", "2a", 0.2689, 0.7828, 0.5356], ["C", "2a", 0.2964, 0.4037, 0.4497], ["C", "2a", 0.3038, 1, 0.9546], ["C", "2a", 0.3282, 0.6552, 0.0934], ["C", "2a", 0.3794, 0.7431, 0.6513], ["C", "2a", 0.4077, 0.3643, 0.5661], ["C", "2a", 0.4481, 0.533, 0.6678], ["H", "2a", 0.0386, 0.6766, 0.6581], ["H", "2a", 0.0534, 0.2993, 0.0404], ["H", "2a", 0.0716, 0.4852, 0.2584], ["H", "2a", 0.1646, 0.5587, 0.8017], ["H", "2a", 0.2137, 0.9449, 0.5247], ["H", "2a", 0.2505, 0.0036, 0.8423], ["H", "2a", 0.2638, 0.2713, 0.3704], ["H", "2a", 0.2865, 0.4889, 0.0507], ["H", "2a", 0.3834, 0.1355, 0.9749], ["H", "2a", 0.4116, 0.8746, 0.7303], ["H", "2a", 0.4181, 0.6221, 0.1827], ["H", "2a", 0.4623, 0.2017, 0.5759], ["H", "2a", 0.4664, 0.0038, 0.2405], ["O", "2a", 0.3754, 0.7814, 0.9866], ["N", "2a", 0.1279, 0.8134, 0.2105], ["S", "2a", 0.0543, 0.266, 0.6374]], "relaxed_in": "r²SCAN+rVV10", "starting_structure": "a measured one from the Crystallography Open Database"}, "values": {"sites": {"C1": {"Vzz_1e21_V_per_m2": 1.97, "asymmetry": 0.79}, "C2": {"Vzz_1e21_V_per_m2": 2.75, "asymmetry": 0.4}, "C3": {"Vzz_1e21_V_per_m2": -0.83, "asymmetry": 0.86}, "C4": {"Vzz_1e21_V_per_m2": 2.71, "asymmetry": 0.94}, "C5": {"Vzz_1e21_V_per_m2": 1.27, "asymmetry": 0.58}, "C6": {"Vzz_1e21_V_per_m2": 2.31, "asymmetry": 0.73}, "C7": {"Vzz_1e21_V_per_m2": 1.95, "asymmetry": 0.87}, "C8": {"Vzz_1e21_V_per_m2": 2.91, "asymmetry": 0.12}, "C9": {"Vzz_1e21_V_per_m2": 2.86, "asymmetry": 0.17}, "C10": {"Vzz_1e21_V_per_m2": 4.26, "asymmetry": 0.23}, "C11": {"Vzz_1e21_V_per_m2": 3.67, "asymmetry": 0.26}, "C12": {"Vzz_1e21_V_per_m2": 3.06, "asymmetry": 0.11}, "C13": {"Vzz_1e21_V_per_m2": 3.08, "asymmetry": 0.1}, "C14": {"Vzz_1e21_V_per_m2": 3.13, "asymmetry": 0.08}, "H1": {"Vzz_1e21_V_per_m2": 2.64, "asymmetry": 0.03, "isotope": "2H", "quadrupole_coupling_size_MHz": 0.183, "highest_NQR_line_MHz": 0.138}, "H2": {"Vzz_1e21_V_per_m2": 2.92, "asymmetry": 0.07, "isotope": "2H", "quadrupole_coupling_size_MHz": 0.202, "highest_NQR_line_MHz": 0.155}, "H3": {"Vzz_1e21_V_per_m2": 2.63, "asymmetry": 0.03, "isotope": "2H", "quadrupole_coupling_size_MHz": 0.182, "highest_NQR_line_MHz": 0.138}, "H4": {"Vzz_1e21_V_per_m2": 2.68, "asymmetry": 0.02, "isotope": "2H", "quadrupole_coupling_size_MHz": 0.185, "highest_NQR_line_MHz": 0.14}, "H5": {"Vzz_1e21_V_per_m2": 2.84, "asymmetry": 0.06, "isotope": "2H", "quadrupole_coupling_size_MHz": 0.197, "highest_NQR_line_MHz": 0.15}, "H6": {"Vzz_1e21_V_per_m2": 2.61, "asymmetry": 0.06, "isotope": "2H", "quadrupole_coupling_size_MHz": 0.18, "highest_NQR_line_MHz": 0.138}, "H7": {"Vzz_1e21_V_per_m2": 2.8, "asymmetry": 0.07, "isotope": "2H", "quadrupole_coupling_size_MHz": 0.194, "highest_NQR_line_MHz": 0.149}, "H8": {"Vzz_1e21_V_per_m2": 2.64, "asymmetry": 0.06, "isotope": "2H", "quadrupole_coupling_size_MHz": 0.182, "highest_NQR_line_MHz": 0.139}, "H9": {"Vzz_1e21_V_per_m2": 2.55, "asymmetry": 0.06, "isotope": "2H", "quadrupole_coupling_size_MHz": 0.176, "highest_NQR_line_MHz": 0.135}, "H10": {"Vzz_1e21_V_per_m2": 2.93, "asymmetry": 0.05, "isotope": "2H", "quadrupole_coupling_size_MHz": 0.203, "highest_NQR_line_MHz": 0.155}, "H11": {"Vzz_1e21_V_per_m2": 2.64, "asymmetry": 0.05, "isotope": "2H", "quadrupole_coupling_size_MHz": 0.183, "highest_NQR_line_MHz": 0.139}, "H12": {"Vzz_1e21_V_per_m2": 2.85, "asymmetry": 0.06, "isotope": "2H", "quadrupole_coupling_size_MHz": 0.197, "highest_NQR_line_MHz": 0.151}, "H13": {"Vzz_1e21_V_per_m2": 2.88, "asymmetry": 0.07, "isotope": "2H", "quadrupole_coupling_size_MHz": 0.199, "highest_NQR_line_MHz": 0.153}, "O": {"Vzz_1e21_V_per_m2": 20.1, "asymmetry": 0.98, "isotope": "17O", "quadrupole_coupling_size_MHz": 12.5, "highest_NQR_line_MHz": 3.31}, "N": {"Vzz_1e21_V_per_m2": -6.83, "asymmetry": 0.24, "Vzz_axis": "at 90° to its shortest bond (to C)", "isotope": "14N", "quadrupole_coupling_size_MHz": 3.38, "highest_NQR_line_MHz": 2.74}, "S": {"Vzz_1e21_V_per_m2": -28.3, "asymmetry": 0.68, "isotope": "33S", "quadrupole_coupling_size_MHz": 47.4, "highest_NQR_line_MHz": 25.5}}}, "ground_state": {"method": "r²SCAN+rVV10", "program": "dft", "energy_above_hull_meV_per_atom": 230, "magnetic_order": "none"}, "notes_on_the_results": {"notes": ["By Löwdin's projections, N's p orbital along the axis of Vzz holds 1.51 electrons, and the two across it 1.18 each on average. These counts move charge from anions to cations, so they compare only between sites with like neighbours, and to about 0.03 electron. In our tests such counts followed large changes of a gradient, but not always those of about 10%.", "Where the asymmetry is near 1, Vzz's sign and axis say little."]}, "run_times": {"this_property": ["r²SCAN+rVV10 single point with electric field gradients (60 atoms, 72 k-points): 41 s on 16 vCPUs (Intel Xeon).", "r²SCAN+rVV10 single point (60 atoms, 72 k-points): 80 s on 16 vCPUs (Intel Xeon).", "Together these used 32 vCPU-minutes."]}}